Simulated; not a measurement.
{"formula": "SrNiGe", "space_group": "P2_13", "property": "relaxed structure and formation energy", "method": {"name": "r²SCAN", "program": "dft", "known_error": "On alloys and other crystals with few anions or none in our tests, it missed measured formation enthalpies by 0.05 eV per atom and volumes by 1.5% on average. Its competing phases and elements may have used any of our builds. Put on one zero, their energies agreed within 0.13 meV per atom in nine of ten, but about one magnetic run in fifty ended in another state."}, "notes": ["A learned potential took the relaxation's first steps, and DFT finished it. No distortion of lower symmetry was looked for, except any that an order of spins or orbitals brings, so the crystal may be unstable against one.", "The hull is built from a list of measured and predicted phases of these elements, in the same method. Most of those were relaxed by a learned potential and then loosely by DFT, which in a few left the potential's cell as it was.", "In our tests the cohesive energies of 22 transition metals missed by 0.4 eV per atom on average, and a compound carries its elements' errors in proportion.", "The states at the Fermi level are averaged over about 0.1 eV.", "The formation energy is relative to fcc Sr (ferromagnetic in r²SCAN, unlike the real metal; the moments lower that metal by about 8 meV per Sr atom), ferromagnetic fcc Ni and diamond Ge."], "structure": {"cell": {"a": 6.389}, "sites": [["Sr", "4a", 0.1106, 0.1106, 0.1106], ["Ni", "4a", 0.8403, 0.8403, 0.8403], ["Ge", "4a", 0.4072, 0.4072, 0.4072]], "relaxed_in": "r²SCAN", "before_relaxation": {"source": "a calculated one from the Alexandria database", "space_group": "P2_13", "cell": {"a": 6.444}, "sites": [["Sr", "4a", 0.1111, 0.1111, 0.1111], ["Ni", "4a", 0.8391, 0.8391, 0.8391], ["Ge", "4a", 0.4086, 0.4086, 0.4086]]}}, "values": {"formation_energy_eV_per_atom": -0.554, "energy_above_hull_meV_per_atom": 0, "cohesive_energy_eV_per_atom": 4.0, "band_gap_eV": 0.0, "states_at_fermi_level_per_eV_per_atom": 0.22, "unenhanced_sommerfeld_coefficient_mJ_per_K2_per_mol_of_atoms": 0.51, "density_g_per_cm3": 5.58, "volume_Å3_per_atom": 21.73, "magnetic_order": "none", "dimensions_of_bonding": 3, "is_polar": false, "nearest_neighbours_Å": {"Ni–Ge": 2.3, "Sr–Ni": 2.99}, "neighbours": {"Sr": "4 Ni (1 at 2.99 and 3 at 3.25 Å) and 4 Ge (1 at 3.28 and 3 at 3.35 Å) [3 more Ge at 3.56 Å]", "Ni": "3 Ge at 2.30 Å and 4 Sr (1 at 2.99 and 3 at 3.25 Å)", "Ge": "3 Ni at 2.30 Å and 4 Sr (1 at 3.28 and 3 at 3.35 Å) [3 more Sr at 3.56 Å]"}, "shortest_distances_of_other_pairs_Å": {"Sr–Sr": 3.92, "Ge–Ge": 3.96, "Ni–Ni": 3.96}, "lowest_mixture_of_other_formulas": [{"formula": "SrNi3Ge2", "space_group": "P6_3/mmc", "share_of_atoms": 0.667, "formation_energy_eV_per_atom": -0.455, "structure_is_from": "the Materials Project"}, {"formula": "Sr2Ge", "space_group": "Pnma", "share_of_atoms": 0.333, "formation_energy_eV_per_atom": -0.649, "structure_is_from": "the Materials Project"}], "energy_above_that_mixture_meV_per_atom": -35}, "measured": ["Measured on SrNiGe (Pnma): volume 22.71 Å³/atom (293 K, diffraction)."], "notes_on_the_results": {"notes": ["Another structure of this formula, a measured one (COD 4335169) in space group Pnma, lies 3 meV per atom above the crystal, which counts as a tie, and its volume is about 4% larger.", "The relaxed crystal is itself among the listed phases, one built by analogy with a form of SrPtGe.", "No lower state came from starting with parallel spins.", "Its electrons could fill whole bands, but these overlap the next by at least 0.82 eV."]}, "run_times": {"relaxation_and_ground_state": ["The learned potential PET-OMat, first guess at the structure, which DFT may not use (12 atoms): 8 s on 4 vCPUs (AMD EPYC).", "r²SCAN single point, 5 runs (12 atoms): from 16 s (128 k-points, light settings) to 38 s (432 k-points) on 4 vCPUs (Intel Xeon), summing to 2.3 min.", "r²SCAN relaxation (12 atoms, 128 k-points, 4 steps): 39 s on 4 vCPUs (Intel Xeon).", "r²SCAN single point with band energies (12 atoms, 250 k-points, bands at 60 k-points): 8 s on 16 vCPUs (AMD EPYC).", "Together these used 14 vCPU-minutes."]}}